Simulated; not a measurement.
{"subject": "Diffusion of Ni in place of Al, with one Al vacancy, along the Σ5 (310)[001] symmetric tilt boundary of RhAl (CsCl type)", "series": ["Vacancies, alone or with a guest, diffusing along the Σ5 (310)[001] symmetric tilt boundary of RhAl (CsCl type), in which the moving element changes", "Diffusion of Ni in place of Al, with one Al vacancy, along grain boundaries of RhAl (CsCl type), in which the boundary changes"], "method": "Plane-wave PAW r²SCAN, at a cutoff of 480 eV, with no spin–orbit coupling, zero-point energy, tunnelling or entropy. The periodic cell has 156 sites and one defect, 8.9 Å from its images. Its size is fixed, as are the atoms at its second boundary, 12.7 Å away. The perfect crystal's cell has 128 sites, and meshes that are about as dense. The perfect crystal's lowest form was also relaxed in r²SCAN in a cell of 432 sites. That changes its lowest energy by -0.16 eV in r²SCAN, and the segregation energies count from there. PBEsol and RPBE take r²SCAN's change. The perfect crystal's barriers are still the smaller cell's. A learned potential proposed the defect's forms and the hops between them, some of several atoms at once, within about 4.5 Å of the boundary. An optimiser of ours then relaxed on r²SCAN's forces the forms that might be lowest, and the forms and saddles of the lowest routes, aiming at 0.03 eV/Å, on 5 k-points and with a Gaussian smearing of 0.25 eV. It passed by those of the host's hops that the potential, corrected by the case's DFT results, put about 0.3 eV or more under their route's top. Hops in which atoms pass from site to site in a ring round the cell, or that take an antisite about half its width from the rest of the defect, were left out. Each relaxed hop was traced from end to end, in steps that move no atom by more than about 1 Å, so a short one may have no points but its ends and its top. No frequencies were calculated. Each energy is a single point on 27 k-points, with a search for lower electronic states, extrapolated from a smearing of 0.15 eV. There the program solves a few k-points and interpolates to the rest, and the search's trials take a coarser mesh. The other methods are such single points on r²SCAN's deciding structures, on 27 k-points, scaled to their own volume of RhAl: PBEsol (360 eV, lengths × 0.9977) and RPBE (360 eV, lengths × 1.0142). Lengths, charges and moments are r²SCAN's. A route is a chain of hops that carries Ni on without end, at least partly along the named direction, and its migration barrier is its highest point over that defect's lowest form. A guest and its vacancy or extra atom travel together, within about half the cell's width, so routes on which they part are left out. Of the host's atoms only Al was sent from site to site, so forms and routes with antisites weren't sought, though any that turned up count. They could raise or lower the barrier. Each migration barrier counts from the lowest state in its own cell, so where the boundary binds the mover it can have a higher one than the crystal and still carry more.", "known_errors": "In random cases without a gap, a second search, twice as hard and on another potential, changed the easiest direction's value by 0.03 eV on average (2% of the mean value), and by over 0.1 eV in 4 of 32, and the other direction's by 0.02 eV on average (1% of the mean value), and by over 0.1 eV in 3 of 32. In tests, mostly of metals' grain boundaries, a new search in a cell of about twice the area changed the easiest direction's value by 0.15 eV on average (8% of the mean value), and by over 0.1 eV in 7 of 12, and the other direction's by 0.13 eV on average (6% of the mean value), and by over 0.1 eV in 3 of 11. One ordered boundary or interface at 0 K isn't a real one, which is more disordered and has many routes. ", "lab_check": "Too few measurements could be compared to pass or fail our migration barriers in conducting compounds. The mean error of r²SCAN was 1.56 eV for 3 loosely measured activation energies of guests in films of TiN (205% of their size, with all of ours too high). Such measurements disagree widely, and a film may have open gaps between its grains.", "clean_boundary": {"method": "r²SCAN", "crystal": "CsCl type", "sigma": 5, "disorientation_deg": 36.87, "energy_J_m2": 1.503, "excess_volume_A": 0.47, "work_of_separation_J_m2": 3.5, "roomiest_hole_radius_A": 2.24, "roomiest_hole_radius_in_the_bulk_A": 1.67, "repeat_in_coincidence_cells": 1, "found_by": "A search of 1,000 trials on interatomic potentials, ranked by the learned PET-MAD, varied the grains' slide, the boundary's number of atoms and its repeat, at the crystal's composition. r²SCAN relaxed the lowest candidates, and this is the lowest of those that ended soundly, or the simplest that ties with it."}, "doubts": ["Some of these results are doubtful; see the notes after them."], "in_the_perfect_crystal": [{"defect": "Ni in place of Al, with one Al vacancy", "searched": {"PET-MAD": {"starts": 20, "forms": 5, "paths": 6}, "r²SCAN": {"forms": 5, "paths": 1}}, "forms": [{"form": "A", "Ni": {"neighbours_A": {"Rh": [2.59, 2.6, 2.6, 2.6, 2.6, 2.6, 2.6, 2.6], "Al": [2.93, 2.93, 2.93, 2.94, 2.95, 2.95]}, "next_atom_beyond_those_A": 4.2, "Voronoi_volume_A3": 13.3, "from_the_nearest_Al_site_A": 0.0, "Bader_charge_e": 0.16, "moment_muB": 0.82}, "emptiest_Al_site_before_it_was_emptied": {"neighbours_A": {"Rh": [2.58, 2.58, 2.58, 2.58, 2.58, 2.58, 2.58, 2.58], "Al": [2.98, 2.98, 2.98, 2.98, 2.98, 2.98]}, "next_atom_beyond_those_A": 4.21, "Voronoi_volume_A3": 13.2}, "nearest_atom_to_that_site_now_A": 2.58, "Ni_to_that_A": 6.66, "over_the_lowest_form_eV": {"r²SCAN": 0.0}}, {"form": "B", "Ni": {"neighbours_A": {"Rh": [2.57, 2.59, 2.6, 2.6, 2.61, 2.61, 2.61, 2.62], "Al": [2.92, 2.92, 2.92, 2.95, 2.95, 2.95]}, "next_atom_beyond_those_A": 4.19, "Voronoi_volume_A3": 13.3, "from_the_nearest_Al_site_A": 0.03, "Bader_charge_e": 0.17, "moment_muB": 0.85}, "emptiest_Al_site_before_it_was_emptied": {"neighbours_A": {"Rh": [2.58, 2.58, 2.58, 2.58, 2.58, 2.58, 2.58, 2.58], "Al": [2.98, 2.98, 2.98, 2.98, 2.98, 2.98]}, "next_atom_beyond_those_A": 4.21, "Voronoi_volume_A3": 13.2}, "nearest_atom_to_that_site_now_A": 2.56, "Ni_to_that_A": 5.13, "over_the_lowest_form_eV": {"r²SCAN": 0.03}}, {"form": "C", "Ni": {"neighbours_A": {"Rh": [2.59, 2.59, 2.59, 2.59, 2.59, 2.59, 2.59, 2.59], "Al": [2.93, 2.93, 2.93, 2.93, 3.0, 3.0]}, "next_atom_beyond_those_A": 4.2, "Voronoi_volume_A3": 13.2, "from_the_nearest_Al_site_A": 0.0, "Bader_charge_e": 0.18, "moment_muB": 0.89}, "emptiest_Al_site_before_it_was_emptied": {"neighbours_A": {"Rh": [2.58, 2.58, 2.58, 2.58, 2.58, 2.58, 2.58, 2.58], "Al": [2.98, 2.98, 2.98, 2.98, 2.98, 2.98]}, "next_atom_beyond_those_A": 4.21, "Voronoi_volume_A3": 13.2}, "nearest_atom_to_that_site_now_A": 2.58, "Ni_to_that_A": 5.96, "over_the_lowest_form_eV": {"r²SCAN": 0.07}}, {"form": "D", "Ni": {"neighbours_A": {"Rh": [2.57, 2.57, 2.57, 2.58, 2.61, 2.61, 2.61, 2.61], "Al": [2.92, 2.92, 2.92, 2.92, 2.97]}, "next_atom_beyond_those_A": 4.15, "Voronoi_volume_A3": 13.5, "from_the_nearest_Al_site_A": 0.03, "Bader_charge_e": 0.18, "moment_muB": 0.95}, "emptiest_Al_site_before_it_was_emptied": {"neighbours_A": {"Rh": [2.58, 2.58, 2.58, 2.58, 2.58, 2.58, 2.58, 2.58], "Al": [2.98, 2.98, 2.98, 2.98, 2.98, 2.98]}, "next_atom_beyond_those_A": 4.21, "Voronoi_volume_A3": 13.2}, "nearest_atom_to_that_site_now_A": 2.57, "Ni_to_that_A": 2.95, "over_the_lowest_form_eV": {"r²SCAN": 0.23}}], "main_hops": [{"hop": 1, "between_forms": ["D", "D"], "atoms_that_move_A": [["Ni", 2.93]], "Ni_at_the_top": {"neighbours_A": {"Rh": [2.32, 2.33, 2.33, 2.33]}, "next_atom_beyond_those_A": 3.27, "Voronoi_volume_A3": 17.3, "Bader_charge_e": 0.3, "moment_muB": 1.13}, "top_over_its_two_ends_eV": {"r²SCAN": [2.48, 2.48]}, "top_over_the_lowest_form_eV": {"r²SCAN": 2.71}}], "lowest_route_in_any_direction": {"hops_in_a_repeat": 5, "repeat_A": 2.98, "highest_hop": 1, "migration_barrier_eV": {"r²SCAN": 2.71, "PBEsol": 3.02, "RPBE": 2.67}}}], "at_the_boundary": [{"defect": "Ni in place of Al, with one Al vacancy", "searched": {"PET-MAD": {"starts": 91, "forms": 111, "paths": 257}, "r²SCAN": {"forms": 22, "paths": 14, "further_tops_looked_at": 5}}, "forms": [{"form": "A", "Ni": {"height_A": 1.12, "neighbours_A": {"Al": [2.29, 2.85, 2.89, 2.91, 2.91, 2.98], "Rh": [2.57, 2.59, 2.59, 2.61, 2.68, 2.68]}, "next_atom_beyond_those_A": 3.88, "Voronoi_volume_A3": 13.9, "from_the_nearest_Al_site_A": 0.18, "moment_muB": 0.49}, "emptiest_Al_site_before_it_was_emptied": {"height_A": 1.3, "neighbours_A": {"Rh": [2.5, 2.5, 2.53, 2.53, 2.62, 2.62], "Al": [2.6, 2.84, 2.9, 2.98, 2.98, 3.13]}, "next_atom_beyond_those_A": 3.96, "Voronoi_volume_A3": 14.2}, "nearest_atom_to_that_site_now_A": 2.23, "Ni_to_that_A": 3.83, "over_the_lowest_form_eV": {"r²SCAN": 0.0}}, {"form": "B", "Ni": {"height_A": 0.13, "neighbours_A": {"Al": [2.55, 2.91, 3.02], "Rh": [2.61, 2.72, 2.81, 2.87, 2.93, 3.11]}, "next_atom_beyond_those_A": 3.38, "Voronoi_volume_A3": 18.6, "from_the_nearest_Al_site_A": 1.26, "moment_muB": 1.06}, "emptiest_Al_site_before_it_was_emptied": {"height_A": 1.3, "neighbours_A": {"Rh": [2.5, 2.5, 2.53, 2.53, 2.62, 2.62], "Al": [2.6, 2.84, 2.9, 2.98, 2.98, 3.13]}, "next_atom_beyond_those_A": 3.96, "Voronoi_volume_A3": 14.2}, "nearest_atom_to_that_site_now_A": 1.5, "Ni_to_that_A": 1.5, "over_the_lowest_form_eV": {"r²SCAN": 0.69}}, {"form": "C", "Ni": {"height_A": 1.41, "neighbours_A": {"Al": [2.39, 2.48, 2.51, 2.64], "Rh": [2.54, 2.54, 2.66, 2.7, 2.86, 3.15]}, "next_atom_beyond_those_A": 3.69, "Voronoi_volume_A3": 14.7, "from_the_nearest_Al_site_A": 2.23, "moment_muB": 0.26}, "antisites": ["Ni on Rh, 2.5 Å from the empty site", "Rh on Al, 4.2 Å from the empty site"], "element_of_the_empty_site": "Al", "emptiest_Al_site_before_it_was_emptied": {"height_A": 1.94, "neighbours_A": {"Rh": [2.51, 2.51, 2.64, 2.64, 2.69, 2.69, 2.71, 2.71], "Al": [2.9, 2.98, 2.98, 3.01, 3.16]}, "next_atom_beyond_those_A": 3.88, "Voronoi_volume_A3": 14.4}, "nearest_atom_to_that_site_now_A": 0.26, "Ni_to_that_A": 2.74, "host_atoms_well_off_their_sites": 1, "over_the_lowest_form_eV": {"r²SCAN": 2.6}}, {"form": "D", "Ni": {"height_A": 1.82, "neighbours_A": {"Rh": [2.54, 2.57, 2.67, 2.68, 2.68, 2.79, 2.83, 2.88], "Al": [2.77, 2.93, 3.21, 3.31]}, "next_atom_beyond_those_A": 3.67, "Voronoi_volume_A3": 16.2, "from_the_nearest_Al_site_A": 0.25, "moment_muB": 1.04}, "antisites": ["Rh on Al, 2.5 Å from the empty site"], "element_of_the_empty_site": "Rh", "emptiest_Al_site_before_it_was_emptied": {"height_A": 1.94, "neighbours_A": {"Rh": [2.51, 2.51, 2.64, 2.64, 2.69, 2.69, 2.71, 2.71], "Al": [2.9, 2.98, 2.98, 3.01, 3.16]}, "next_atom_beyond_those_A": 3.88, "Voronoi_volume_A3": 14.4}, "nearest_atom_to_that_site_now_A": 0.31, "Ni_to_that_A": 2.77, "host_atoms_well_off_their_sites": 1, "over_the_lowest_form_eV": {"r²SCAN": 2.65}}, {"form": "E", "Ni": {"height_A": 1.31, "neighbours_A": {"Al": [2.42, 2.43, 2.61, 2.64], "Rh": [2.47, 2.49, 2.83, 2.86, 2.9, 3.01]}, "next_atom_beyond_those_A": 3.46, "Voronoi_volume_A3": 15.5, "from_the_nearest_Al_site_A": 2.42, "moment_muB": 0.46}, "antisites": ["Ni on Rh, 2.5 Å from the empty site", "Rh on Al, 3.0 Å from the empty site"], "element_of_the_empty_site": "Al", "emptiest_Al_site_before_it_was_emptied": {"height_A": 1.94, "neighbours_A": {"Rh": [2.51, 2.51, 2.64, 2.64, 2.69, 2.69, 2.71, 2.71], "Al": [2.9, 2.98, 2.98, 3.01, 3.16]}, "next_atom_beyond_those_A": 3.88, "Voronoi_volume_A3": 14.4}, "nearest_atom_to_that_site_now_A": 0.15, "Ni_to_that_A": 2.57, "host_atoms_well_off_their_sites": 1, "over_the_lowest_form_eV": {"r²SCAN": 2.84}}], "main_hops": [{"hop": 1, "between_forms": ["A", "B"], "atoms_that_move_A": [["Al", 2.83], ["Ni", 1.09]], "Ni_at_the_top": {"height_A": 0.87, "neighbours_A": {"Rh": [2.59, 2.63, 2.63, 2.63, 2.77, 2.78], "Al": [2.63, 2.9, 2.93, 3.02, 3.1, 3.14]}, "next_atom_beyond_those_A": 3.68, "Voronoi_volume_A3": 16.3, "moment_muB": 0.99}, "top_over_its_two_ends_eV": {"r²SCAN": [1.43, 0.74]}, "top_over_the_lowest_form_eV": {"r²SCAN": 1.43}}, {"hop": 2, "between_forms": ["E", "D"], "atoms_that_move_A": [["Ni", 2.34]], "Ni_at_the_top": {"height_A": 1.31, "neighbours_A": {"Rh": [2.41, 2.52, 2.56, 2.75, 2.93], "Al": [2.48, 2.81, 2.89]}, "next_atom_beyond_those_A": 3.41, "Voronoi_volume_A3": 17.3, "moment_muB": 0.99}, "top_over_its_two_ends_eV": {"r²SCAN": [0.36, 0.55]}, "top_over_the_lowest_form_eV": {"r²SCAN": 3.2}}, {"hop": 3, "between_forms": ["C", "E"], "atoms_that_move_A": [["Al", 3.0]], "Al_at_the_top": {"height_A": 2.4, "neighbours_A": {"Ni": [2.25], "Rh": [2.3, 2.34, 2.48]}, "next_atom_beyond_those_A": 2.98, "Voronoi_volume_A3": 18.1, "moment_muB": -0.0}, "top_over_its_two_ends_eV": {"r²SCAN": [1.84, 1.61]}, "top_over_the_lowest_form_eV": {"r²SCAN": 4.44}}], "lowest_route_along_[001]": {"hops_in_a_repeat": 3, "repeat_A": {"[001]": 2.98, "[1-30]": 0.0}, "highest_hop": 1, "migration_barrier_eV": {"r²SCAN": 1.43, "PBEsol": 1.52, "RPBE": 1.33}}, "lowest_route_along_[1-30]": {"hops_in_a_repeat": 24, "repeat_A": {"[001]": 2.98, "[1-30]": 9.42}, "highest_hop": 3, "migration_barrier_eV": {"r²SCAN": 4.44, "PBEsol": 4.44, "RPBE": 4.0}}}], "result": {"in the perfect crystal": {"migration_barrier_eV": {"r²SCAN": 2.71, "PBEsol": 3.02, "RPBE": 2.67}}, "along [001]": {"migration_barrier_eV": {"r²SCAN": 1.43, "PBEsol": 1.52, "RPBE": 1.33}}, "along [1-30]": {"migration_barrier_eV": {"r²SCAN": 4.44, "PBEsol": 4.44, "RPBE": 4.0}}, "segregation_energy_eV_negative_if_bound": {"r²SCAN": -0.42, "PBEsol": -0.51, "RPBE": -0.37}, "easiest_top_over_the_lowest_state_in_the_perfect_crystal_eV": {"r²SCAN": 1.01, "PBEsol": 1.01, "RPBE": 0.95}, "easiest_direction_less_the_perfect_crystal_eV": {"r²SCAN": -1.29, "PBEsol": -1.5, "RPBE": -1.34}, "agreement": "The methods agree on the sign. In r²SCAN, PBEsol and RPBE the migration barrier is lower along the boundary. They span 0.21 eV, or 14% of the largest.", "with_the_segregation_energy_counted": {"about": "That difference plus the segregation energy is the change in the activation energy of the flux that this defect carries, while it's dilute and in equilibrium with the perfect crystal. A strongly bound one soon fills its sites, and then gains less. Another defect may carry more.", "easiest_direction_less_the_perfect_crystal_eV": {"r²SCAN": -1.7, "PBEsol": -2.01, "RPBE": -1.72}, "agreement": "The methods agree on the sign. In r²SCAN, PBEsol and RPBE that flux has a lower activation energy along the boundary. They span 0.31 eV, or 15% of the largest."}, "log10_rates": {"about": "The common logarithm of (kT/h) exp(−E/kT), per second, with that migration barrier as E. The prefactor is assumed, and entropies and correlation are left out, so it may be off by a few powers of ten. It's for a defect that is already there.", "at_100_C": {"easiest direction": {"r²SCAN": -6.4, "PBEsol": -7.6, "RPBE": -5.1, "spread": 2.5}, "perfect crystal": {"r²SCAN": -23.7, "PBEsol": -27.9, "RPBE": -23.2, "spread": 4.7}}, "at_400_C": {"easiest direction": {"r²SCAN": 2.4, "PBEsol": 1.8, "RPBE": 3.2, "spread": 1.4}, "perfect crystal": {"r²SCAN": -7.1, "PBEsol": -9.5, "RPBE": -6.8, "spread": 2.7}}}}, "structures": {"of": "Ni in place of Al, with one Al vacancy, at the boundary, relaxed in r²SCAN", "cell_A": [[8.9356, 0.0, 0.0], [0.0, 9.419, 0.0], [0.0, 0.0, 25.4271]], "boundary_at_z_A": 12.71, "symbols": "Rh Rh Rh Rh Rh Rh Rh Rh Rh Al Al Al Al Al Al Al Al Al Al Al Al Al Al Al Rh Rh Rh Rh Rh Rh Rh Rh Rh Rh Rh Rh Rh Rh Rh Rh Rh Rh Rh Rh Rh Rh Rh Rh Rh Rh Rh Rh Rh Rh Rh Rh Rh Rh Rh Rh Rh Rh Rh Rh Rh Rh Rh Rh Rh Rh Rh Rh Rh Rh Rh Rh Rh Rh Rh Rh Rh Rh Rh Rh Rh Rh Rh Rh Rh Rh Rh Rh Rh Al Al Al Al Al Al Al Al Al Al Al Al Al Al Al Al Al Al Al Al Al Al Al Al Al Al Al Al Al Al Al Al Al Al Al Al Al Al Al Al Al Al Al Al Al Al Al Al Al Al Al Al Al Al Al Al Al Al Al Al Al Ni", "lowest_form_A": [[0.0, 4.36, 0.0], [0.0, 1.32, 1.29], [0.0, 1.32, 24.13], [2.98, 4.36, 0.0], [2.98, 1.32, 1.29], [2.98, 1.32, 24.13], [5.96, 4.36, 0.0], [5.96, 1.32, 1.29], [5.96, 1.32, 24.13], [1.49, 8.92, 0.0], [1.49, 6.07, 1.3], [1.49, 3.24, 1.94], [1.49, 3.24, 23.49], [1.49, 6.07, 24.12], [4.47, 8.92, 0.0], [4.47, 6.07, 1.3], [4.47, 3.24, 1.94], [4.47, 3.24, 23.49], [4.47, 6.07, 24.12], [7.45, 8.92, 0.0], [7.45, 6.07, 1.3], [7.45, 3.24, 1.94], [7.45, 3.24, 23.49], [7.45, 6.07, 24.12], [-0.0, 7.96, 2.09], [0.0, 5.1, 3.07], [0.0, 2.35, 4.04], [0.0, 8.94, 4.97], [0.0, 6.11, 5.89], [0.0, 3.3, 6.89], [0.0, 0.49, 7.78], [0.0, 7.07, 8.71], [0.02, 4.3, 9.67], [-0.0, 1.43, 10.67], [0.0, 8.07, 11.44], [-0.02, 5.2, 12.75], [-0.0, 8.09, 13.99], [-0.0, 1.47, 14.74], [0.01, 4.29, 15.72], [0.0, 7.07, 16.71], [0.0, 0.49, 17.64], [0.0, 3.31, 18.53], [-0.0, 6.11, 19.53], [-0.0, 8.94, 20.45], [-0.0, 2.36, 21.39], [-0.0, 5.11, 22.36], [-0.0, 7.96, 23.34], [2.98, 7.96, 2.09], [2.98, 5.1, 3.07], [2.98, 2.35, 4.04], [2.98, 8.94, 4.97], [2.98, 6.11, 5.88], [2.98, 3.3, 6.89], [2.98, 0.49, 7.79], [2.98, 7.07, 8.71], [3.0, 4.29, 9.71], [3.0, 1.44, 10.7], [2.97, 8.06, 11.43], [2.95, 5.29, 12.71], [2.98, 8.06, 13.98], [2.97, 1.43, 14.73], [2.98, 4.29, 15.72], [2.98, 7.08, 16.71], [2.98, 0.5, 17.64], [2.98, 3.3, 18.54], [2.98, 6.12, 19.54], [2.98, 8.94, 20.45], [2.98, 2.36, 21.39], [2.98, 5.11, 22.36], [2.98, 7.96, 23.34], [5.96, 7.96, 2.09], [5.96, 5.1, 3.07], [5.96, 2.35, 4.04], [5.96, 8.94, 4.98], [5.96, 6.11, 5.89], [5.96, 3.3, 6.9], [5.96, 0.49, 7.8], [5.96, 7.07, 8.72], [5.94, 4.28, 9.74], [5.94, 1.49, 10.75], [5.96, 8.08, 11.44], [5.98, 5.15, 12.68], [5.95, 8.06, 13.98], [5.97, 1.43, 14.72], [5.93, 4.3, 15.73], [5.95, 7.08, 16.71], [5.95, 0.5, 17.64], [5.95, 3.31, 18.54], [5.96, 6.12, 19.54], [5.96, 8.94, 20.45], [5.96, 2.36, 21.39], [5.96, 5.11, 22.36], [5.96, 7.96, 23.34], [1.49, 0.45, 3.07], [1.49, 7.06, 3.99], [1.49, 4.2, 4.98], [1.49, 1.42, 5.91], [1.49, 8.0, 6.86], [1.51, 5.2, 7.81], [1.5, 2.37, 8.84], [1.49, 8.98, 9.69], [1.48, 6.11, 10.79], [1.49, 0.56, 12.7], [1.55, 3.38, 13.88], [1.49, 6.17, 14.68], [1.5, 9.01, 15.72], [1.5, 2.37, 16.61], [1.51, 5.2, 17.59], [1.49, 8.01, 18.56], [1.49, 1.43, 19.52], [1.49, 4.21, 20.44], [1.49, 7.06, 21.44], [1.49, 0.45, 22.35], [4.47, 0.45, 3.07], [4.47, 7.06, 3.99], [4.47, 4.21, 4.98], [4.47, 1.42, 5.91], [4.47, 8.0, 6.87], [4.46, 5.2, 7.83], [4.47, 2.37, 8.83], [4.47, 8.99, 9.7], [4.46, 6.15, 10.78], [4.35, 3.36, 11.79], [4.45, 0.46, 12.73], [4.47, 6.1, 14.62], [4.47, 8.99, 15.73], [4.46, 2.38, 16.55], [4.46, 5.21, 17.61], [4.47, 8.01, 18.56], [4.47, 1.43, 19.52], [4.47, 4.21, 20.45], [4.47, 7.06, 21.44], [4.47, 0.45, 22.36], [7.45, 0.45, 3.07], [7.45, 7.06, 3.99], [7.45, 4.2, 4.98], [7.45, 1.42, 5.91], [7.45, 8.0, 6.87], [7.44, 5.2, 7.84], [7.44, 2.36, 8.8], [7.44, 8.99, 9.7], [7.45, 6.16, 10.77], [7.53, 3.38, 11.44], [7.46, 0.49, 12.72], [7.39, 3.39, 14.0], [7.44, 6.16, 14.67], [7.43, 9.01, 15.72], [7.43, 2.37, 16.63], [7.43, 5.2, 17.59], [7.44, 8.01, 18.56], [7.45, 1.43, 19.52], [7.45, 4.21, 20.44], [7.45, 7.06, 21.43], [7.45, 0.45, 22.35], [1.5, 3.33, 11.59]], "top_of_the_easiest_route_A": [[0.0, 4.36, 0.0], [0.0, 1.32, 1.29], [0.0, 1.32, 24.13], [2.98, 4.36, 0.0], [2.98, 1.32, 1.29], [2.98, 1.32, 24.13], [5.96, 4.36, 0.0], [5.96, 1.32, 1.29], [5.96, 1.32, 24.13], [1.49, 8.92, 0.0], [1.49, 6.07, 1.3], [1.49, 3.24, 1.94], [1.49, 3.24, 23.49], [1.49, 6.07, 24.12], [4.47, 8.92, 0.0], [4.47, 6.07, 1.3], [4.47, 3.24, 1.94], [4.47, 3.24, 23.49], [4.47, 6.07, 24.12], [7.45, 8.92, 0.0], [7.45, 6.07, 1.3], [7.45, 3.24, 1.94], [7.45, 3.24, 23.49], [7.45, 6.07, 24.12], [0.0, 7.97, 2.09], [0.01, 5.11, 3.07], [0.01, 2.36, 4.03], [0.01, 8.95, 4.97], [0.02, 6.13, 5.88], [0.03, 3.32, 6.88], [0.03, 0.51, 7.78], [0.03, 7.1, 8.71], [0.06, 4.32, 9.68], [0.04, 1.46, 10.7], [0.03, 8.1, 11.44], [-0.03, 5.25, 12.7], [-0.03, 8.04, 13.98], [-0.04, 1.42, 14.74], [-0.01, 4.27, 15.75], [-0.03, 7.05, 16.73], [-0.03, 0.47, 17.65], [-0.02, 3.28, 18.55], [-0.02, 6.1, 19.55], [-0.02, 8.92, 20.46], [-0.01, 2.35, 21.4], [-0.01, 5.1, 22.36], [-0.01, 7.96, 23.34], [2.98, 7.97, 2.09], [2.98, 5.11, 3.07], [2.99, 2.36, 4.04], [2.99, 8.95, 4.97], [3.0, 6.13, 5.88], [3.0, 3.32, 6.88], [3.0, 0.51, 7.79], [3.0, 7.1, 8.71], [2.98, 4.32, 9.71], [3.03, 1.52, 10.73], [3.0, 8.11, 11.44], [3.01, 5.33, 12.64], [2.96, 8.01, 14.0], [2.93, 1.28, 14.88], [2.93, 4.28, 15.79], [2.95, 7.04, 16.73], [2.95, 0.46, 17.68], [2.96, 3.28, 18.56], [2.96, 6.09, 19.55], [2.96, 8.92, 20.47], [2.97, 2.34, 21.4], [2.97, 5.1, 22.36], [2.97, 7.96, 23.34], [5.96, 7.97, 2.08], [5.96, 5.11, 3.07], [5.97, 2.37, 4.04], [5.97, 8.95, 4.97], [5.98, 6.13, 5.89], [5.98, 3.32, 6.88], [5.98, 0.51, 7.79], [5.98, 7.1, 8.71], [6.01, 4.33, 9.67], [6.0, 1.49, 10.69], [5.98, 8.12, 11.43], [5.99, 5.14, 12.67], [5.93, 8.04, 13.98], [5.91, 1.44, 14.71], [5.91, 4.27, 15.71], [5.94, 7.05, 16.72], [5.94, 0.47, 17.64], [5.93, 3.28, 18.54], [5.94, 6.09, 19.54], [5.94, 8.92, 20.46], [5.94, 2.34, 21.39], [5.95, 5.1, 22.36], [5.95, 7.96, 23.34], [1.5, 0.46, 3.07], [1.5, 7.07, 3.98], [1.5, 4.22, 4.97], [1.51, 1.44, 5.9], [1.51, 8.02, 6.86], [1.52, 5.23, 7.8], [1.52, 2.4, 8.84], [1.52, 9.02, 9.69], [1.49, 6.16, 10.77], [1.51, 0.55, 12.74], [3.37, 3.19, 13.67], [1.47, 6.08, 14.65], [1.43, 8.91, 15.76], [1.45, 2.35, 16.6], [1.45, 5.19, 17.64], [1.47, 7.98, 18.57], [1.47, 1.41, 19.53], [1.47, 4.19, 20.45], [1.48, 7.04, 21.44], [1.48, 0.44, 22.36], [4.47, 0.46, 3.07], [4.48, 7.07, 3.99], [4.48, 4.22, 4.98], [4.49, 1.44, 5.9], [4.49, 8.02, 6.86], [4.47, 5.22, 7.82], [4.49, 2.39, 8.8], [4.49, 9.03, 9.7], [4.5, 6.21, 10.74], [4.56, 3.44, 11.44], [4.44, 0.48, 12.75], [4.45, 6.09, 14.65], [4.47, 8.93, 15.76], [4.44, 2.35, 16.6], [4.45, 5.18, 17.61], [4.45, 7.98, 18.57], [4.45, 1.41, 19.53], [4.45, 4.19, 20.45], [4.46, 7.04, 21.44], [4.46, 0.44, 22.36], [7.45, 0.46, 3.07], [7.46, 7.07, 3.98], [7.46, 4.22, 4.97], [7.46, 1.44, 5.9], [7.47, 8.02, 6.86], [7.49, 5.23, 7.81], [7.49, 2.38, 8.79], [7.48, 9.01, 9.69], [7.48, 6.2, 10.78], [7.56, 3.41, 11.44], [7.46, 0.5, 12.73], [7.45, 3.37, 14.0], [7.43, 6.14, 14.68], [7.42, 9.01, 15.71], [7.42, 2.34, 16.62], [7.42, 5.16, 17.58], [7.42, 7.99, 18.56], [7.43, 1.41, 19.53], [7.43, 4.19, 20.45], [7.43, 7.05, 21.44], [7.44, 0.44, 22.36], [1.49, 3.34, 11.84]]}, "notes_on_the_results": {"doubts": ["For Ni in place of Al, with one Al vacancy, at the boundary: its route along [1-30] passes a form with an atom on another element's site, and such routes weren't sought systematically."]}, "run_times": ["search for forms and paths on the learned potential PET-MAD (155 atoms): 3,128 s on 16 vCPUs (AMD EPYC 9755).", "r²SCAN relaxations of forms, paths and saddles in the DFT code, 18 runs (155 atoms): 50 to 150 s each on one H100.", "force constants on the learned potential PET-MAD, from which DFT's optimiser starts, 17 runs (155 atoms): 50 to 197 s each on 8 vCPUs (AMD EPYC 9755).", "search for forms and paths on the learned potential PET-MAD, 10 runs (127 to 155 atoms): 2 to 204 s each on 8 vCPUs (AMD EPYC, AMD EPYC 9755, Intel Xeon).", "r²SCAN single point, with a search for lower electronic states, in the DFT code, 18 runs (127 to 432 atoms): 37 to 285 s each on one H100.", "PBEsol stresses of the perfect crystal, for its lattice, in the DFT code (2 atoms): 10 s on 16 vCPUs (AMD EPYC).", "PBEsol single point, with a search for lower electronic states, in the DFT code, 6 runs (127 to 155 atoms): 20 to 37 s each on one H100.", "RPBE stresses of the perfect crystal, for its lattice, in the DFT code (2 atoms): 8 s on 16 vCPUs (AMD EPYC).", "RPBE single point, with a search for lower electronic states, in the DFT code, 6 runs (127 to 155 atoms): 24 to 39 s each on one H100.", "PBEsol single point, with a search for lower electronic states, in the DFT code (156 atoms): 18 s on one H200.", "RPBE single point, with a search for lower electronic states, in the DFT code (156 atoms): 21 s on one H200.", "r²SCAN relaxations of forms, paths and saddles in the DFT code, 5 runs (127 atoms): 756 to 4,004 s each on 8 vCPUs (AMD EPYC 9755).", "PBEsol single point, with a search for lower electronic states, in the DFT code (128 atoms): 87 s on 16 vCPUs (AMD EPYC).", "RPBE single point, with a search for lower electronic states, in the DFT code (128 atoms): 80 s on 16 vCPUs (AMD EPYC).", "r²SCAN relaxation (127 atoms): 610 s on 8 vCPUs (AMD EPYC 9755).", "r²SCAN relaxation (431 atoms): 61 s on one H100."]}